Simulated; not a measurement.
{"formula": "LaMgSn2", "space_group": "I-42m", "property": "Bader charges", "method": {"name": "r²SCAN, with Bader's analysis of the density", "program": "our DFT code", "known_error": "In our tests on over 100 crystals, our DFT code's and VASP's mean charges of an element differed by 0.01 e in the median, and by about 0.3 e at most, in perchlorates, where our DFT code's match a calculation with all the electrons."}, "notes": ["Sites are numbered by element in the order of the structure's list, and are given only where an element's atoms differ by 0.05 e or more.", "A Bader charge is not an oxidation state: in a salt it's usually smaller, and in an alloy it also counts how the atoms share the space.", "Our own script averages the atoms' charges, and gives any maximum of the density on a bond between two like atoms of a non-metal or metalloid to those atoms.", "Electrons between the atoms, as in an electride, count as an atom's unless the density has a maximum there.", "The values leave out spin–orbit coupling."], "structure": {"cell": {"a": 8.374, "c": 12.535}, "sites": [["La", "4d", 0, 0.5, 0.25], ["La", "4e", 0, 0, 0.159], ["Mg", "8i", 0.1648, 0.1648, 0.3996], ["Sn", "8f", 0.3247, 0, 0], ["Sn", "8i", 0.1914, 0.1914, 0.6529]], "relaxed_in": "r²SCAN", "starting_structure": "a calculated one from the Open Quantum Materials Database"}, "values": {"mean_charges_e": {"La": 1.34, "Mg": 1.41, "Sn": -1.38}, "charges_of_unlike_sites_e": {"Sn1": -0.95, "Sn2": -1.8}, "mean_basin_volumes_Å3": {"La": 24.6, "Mg": 9.1, "Sn": 38.1}}, "ground_state": {"method": "r²SCAN", "program": "our DFT code", "energy_above_hull_meV_per_atom": 11, "magnetic_order": "none"}, "run_times": {"this_property": ["Our DFT code, r²SCAN single point with Bader charges (16 atoms, 200 k-points): 84 s on 4 vCPUs (Intel Xeon)."]}}